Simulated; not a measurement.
{"formula": "ZrIr", "space_group": "Cmcm", "property": "optical response and colour of a metal", "method": {"name": "r²SCAN", "program": "dft", "known_error": "In our tests on 21 metals, its reflectance near 633 nm missed the measured one by 4 percentage points in the median, but by 19 to 28 in copper, TiN and AuAl₂, and in an earlier test by 38 in VN."}, "notes": ["The spectrum is that of independent particles, without local fields or spin–orbit coupling. The free electrons' damping isn't calculated, but taken as 0.1 eV. The transitions between bands are smeared by 0.1 eV, and their lifetimes, which would smooth peaks and dips, are left out.", "A reflectance is a flat surface's at normal incidence, and the colour is that of its mirror reflection in daylight. They and ε are means over polarisations. The film is free-standing and has that mean ε, and the sunlight is AM1.5G. The sphere is far smaller than the wavelength, and a value for a range is a mean over photon energy.", "The lowest plasmon is taken as the first energy at which ε₁ rises through zero with an ε₂ under 2, or under 5 if that zero is sharp. The strongest peak of energy loss can lie far higher. Over 8 eV ε₁ often grazes zero, so the plasmon can be many eV wide, and another zero could have counted. Its energy hasn't been tested against measurement."], "values": {"unscreened_plasma_energy_of_free_electrons_eV": 4.27, "least_unscreened_plasma_energy_over_polarisations_eV": 2.41, "polarisation_of_plasmon_and_onset": "along a", "lowest_plasmon_eV": 13.6, "interband_onset_eV": null, "reflectance_percent": {"450 nm": 48, "550 nm": 51, "633 nm": 53, "650 nm": 54}, "permittivity_at_633_nm": {"ε1": 4.6, "ε2": 23}, "interband_ε2": {"0.5 eV": 35, "0.75 eV": 25, "1 eV": 34, "1.25 eV": 32, "1.5 eV": 25, "2 eV": 22, "3 eV": 16, "5 eV": 15}, "colour_CIELAB": {"L*": 77, "a*": 1, "b*": 3, "C*": 3}, "sunlight_absorbed_by_an_opaque_piece_percent": 44, "daylight_through_a_10_nm_film_percent": 21, "width_of_hyperbolic_range_eV": 0.0, "absorption_of_a_small_sphere_in_water_um2_per_um3": {"400 to 700 nm": 12, "700 to 1350 nm": 4.0}, "mean_interband_ε2_from_800_to_2500_nm": 30}, "structure": {"cell": {"a": 3.412, "b": 19.724, "c": 4.35}, "sites": [["Zr", "4c", 0, 0.0611, 0.25], ["Zr", "4c", 0, 0.8049, 0.25], ["Ir", "4c", 0, 0.4436, 0.25], ["Ir", "4c", 0, 0.6679, 0.25]], "relaxed_in": "r²SCAN", "starting_structure": "a calculated one from the Materials Project"}, "ground_state": {"method": "r²SCAN", "program": "dft", "energy_above_hull_meV_per_atom": 0, "magnetic_order": "none"}, "notes_on_the_results": {"notes": ["The free electrons' plasma energy is 4.27 eV (5.8 along a, 2.4 along b and 3.8 along c). The plasmon is given for light polarised along a, where the crystal conducts best. That polarisation's ε₁ first rises through zero at 2.04 eV, but with an ε₂ of 14 that is too damped to count as a plasmon. The lowest zero that is sharp, or has little loss, is the plasmon at 13.60 eV.", "Up to 8 eV, the mean ε₂ of the transitions between bands has local peaks of 35 at 1.1 eV and 20 at 4.2 eV. For light polarised along a, the ε₂ of the transitions between bands is already over 1 at 0.3 eV, the lowest energy that is looked at, so no onset is given. A clear window, in which it stays under 1 just above the plasmon, is looked for only where the plasmon lies under 5 eV.", "At 633 nm, by axis, ε is −1.3 + 14i along a, 5.6 + 27i along b and 9.5 + 27i along c. Depending on the polarisation, it reflects 50% along a, 55% along b and 54% along c, a contrast of 5 points.", "The absorption of a small sphere of it in water has no strong, clear peak between 0.5 and 5 eV, but rises to 37 μm² per μm³ by 5 eV. The sphere's plasmon needs ε₁ near −3.5 and a small ε₂.", "From 0.3 eV, the lowest energy that is looked at, to 2.03 eV, ε₁ is negative for one polarisation and positive for another, and that is the widest of several such stretches. But to count as hyperbolic it has to be larger in size than ε₂ in both, and no such range is 0.05 eV wide. Within that stretch it comes nearest at 1.18 eV, where ε is −27 + 37i along a, 25 + 38i along b and 21 + 30i along c."]}, "run_times": {"this_property": ["r²SCAN single point with independent-particle optics (8 atoms, 450 k-points, 84 empty bands): 30 min on 4 vCPUs (AMD EPYC)."]}}